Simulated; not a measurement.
{"material": "amorphous SiO₂/largely crystalline HfO₂ with an oxide layer of W, at 3.6×10¹⁴ cations/cm²", "family": "thinner and thicker dipole layers between amorphous silica and largely crystalline hafnia", "design": {"dopant": "W", "codopant": null, "share": 50, "cations": 4}, "added_cations_1e14_per_cm2": {"W": 3.63}, "method": "Learned potentials made this structure. NEP89 quenched the two films, and PET-MAD relaxed them, and then, with every mass set to 25 u, melted the middle of the stack at 5000 K, held it at 3200 K for 4.5 ps, cooled it to 1400 K in 9 ps and then to 100 K, and relaxed it. r²SCAN at 500 eV (PAW, Γ point, dipole correction) then relaxed it for up to 12 steps, towards 0.12 eV/Å. Atoms tagged 0 stayed where the potentials put them, and those tagged 2 moved as one body. The undoped stacks' and crystalline oxides' values were calculated beforehand in the DFT code, with the same PAW files. A threshold shift is the vacuum step of a blank, which is the same stack with a layer of HfO₂, less this stack's. The blank's layer has as many cations as this one. What HSE06 adds to the blank is taken from a blank with eight. No cell was tested for whether bonds still join the silica to the hafnia.", "check_against_measurements": "At this dose the method failed its check. With La, Al and Y, mean shifts from the blank were 0.165 V off, where predicting no shift gives 0.166, though the three came out in the measured order. From the stack with no layer, which wasn't the check's zero, they were 0.05 V off. The measured values were interpolated or scaled from other doses, and the other elements and quantities are unchecked at this one. No measured shift was compared for W.", "limits": "There is no silicon channel, gate metal or fixed charge, and the layer was put at the interface by hand. The potentials have no explicit long-range electrostatics. PET-MAD's energies favour large dipoles more than r²SCAN's do, so it probably exaggerates differences between layers. The slab's free faces can set its gap. The melt's height is fixed by an assumed volume for each oxide, which the added thickness mostly repeats.", "note": "This is one small glass. Its step scatters from glass to glass by 0.6 to 1.2 V, depending on the layer, so only the mean of many is a prediction. A state's shares are as the DFT code divides it among the atoms, and another division would give other shares.", "zero_of_the_shifts": "The blank only adds HfO₂ to HfO₂, which should shift nothing, yet its vacuum step lies 0.21 ± 0.05 V from that of the stack with no layer, for an unknown cause. So the zero of these shifts is unsure by about that much, and those from the blank were mostly more negative than the measured ones. This layer's mean shift is negative from the blank and positive from the stack with no layer, so the calculation doesn't show which way it moves a threshold.", "threshold_shift_of_all_cells_V": {"mean": -0.189, "standard_error": 0.075, "cells": 126, "mean_from_the_stack_with_no_layer": 0.023}, "r2SCAN": {"vacuum_step_hafnia_less_silica_eV": -2.858, "slab_gap_eV": 2.323, "highest_filled_state_shares": {"O": 0.96, "Si": 0.03, "Hf": 0.0, "W": 0.0}, "lowest_empty_state_shares": {"O": 0.38, "Si": 0.01, "Hf": 0.05, "W": 0.56}, "threshold_shift_V": 1.61, "largest_force_left_eV_per_angstrom": 0.114, "dopants": {"W": {"effective_coordination_number": 4.33, "oxygen_bond_angstrom": 1.826, "share_of_its_oxygens_on_Si": 0.1, "share_of_its_oxygens_on_Hf": 0.85}}, "Si_O_Si_bridges": 44, "oxygens_on_one_Si": 8, "O_O_bonds": 0}, "structure_from_the_learned_potentials": {"cell_angstrom": [10.5, 10.5, 29.0], "elements": "O O O O O O O O O O Si O O Si O Si O Si Si Si O O Si O Si Si O O O O O O O O O Si Si Si Si O O O O Si Si Si Si O O O O O O Si O Si Si Si O Si Si O O O Si O O O O O O O Hf O O Hf O O O Hf Hf O Hf O Hf Hf Hf Hf O Hf O O Hf O O O Hf Hf Hf O O O O O O O O O O O O Hf Hf O Hf Hf O O O Hf O O Hf O O O O O Hf O O O O O O Hf O O Hf O O O O Hf W O W O O O O O O O W O O O O W", "tags": "0000001010011001100101110011100000010111111100110101001010111010101111111112112222111122112121221122222111122212112212111111212121221221221122221111111111111111", "positions_angstrom": [[5.554, 1.892, 6.375], [6.562, 4.452, 5.867], [10.26, 9.547, 7.812], [0.335, 1.472, 8.931], [4.855, 10.169, 7.739], [3.696, 0.195, 5.399], [9.538, 4.691, 11.763], [0.95, 10.071, 5.485], [1.43, 8.903, 12.742], [6.982, 8.707, 7.84], [5.445, 3.518, 6.669], [3.527, 7.615, 13.891], [4.59, 0.974, 11.638], [2.313, 3.588, 6.303], [0.058, 5.784, 8.078], [3.61, 7.01, 9.782], [2.188, 5.594, 12.456], [0.138, 5.9, 6.463], [1.889, 1.726, 8.535], [4.474, 7.77, 12.621], [4.656, 7.613, 8.644], [2.094, 7.07, 9.175], [1.898, 0.191, 16.258], [7.967, 3.751, 9.803], [2.177, 0.62, 5.859], [10.296, 10.442, 9.141], [7.027, 4.303, 12.197], [1.916, 0.88, 12.036], [8.77, 2.208, 11.729], [8.821, 9.131, 5.782], [3.919, 3.954, 6.211], [5.776, 3.847, 8.259], [0.394, 7.495, 6.114], [2.238, 0.575, 7.467], [6.264, 9.827, 5.599], [5.674, 10.256, 11.562], [7.304, 8.705, 6.227], [3.146, 1.649, 11.309], [0.807, 6.096, 9.464], [10.152, 6.881, 13.106], [8.853, 0.166, 9.877], [6.285, 5.728, 10.149], [3.718, 7.875, 11.157], [2.604, 4.706, 11.173], [7.601, 5.665, 6.309], [6.919, 4.729, 9.063], [8.649, 0.623, 11.441], [5.306, 9.16, 12.698], [7.612, 5.646, 7.931], [3.761, 5.456, 10.281], [9.173, 5.46, 5.862], [9.865, 10.479, 12.301], [2.057, 3.175, 7.85], [10.387, 9.056, 6.27], [0.8, 9.771, 10.244], [5.102, 0.3, 6.255], [6.632, 5.827, 11.734], [5.566, 8.991, 8.605], [1.327, 4.707, 10.148], [0.898, 10.102, 11.851], [8.334, 3.692, 11.397], [7.103, 7.134, 5.772], [5.451, 6.461, 12.594], [1.957, 2.213, 5.436], [9.484, 6.327, 11.797], [1.336, 4.87, 5.953], [5.743, 9.567, 10.094], [7.929, 6.793, 11.799], [3.101, 3.238, 11.655], [10.247, 6.831, 10.444], [2.945, 1.549, 9.714], [7.164, 0.245, 11.906], [1.505, 3.126, 17.894], [1.417, 1.835, 19.874], [8.339, 7.045, 19.805], [1.322, 7.21, 22.069], [4.416, 5.885, 16.531], [3.431, 3.987, 18.529], [8.322, 5.844, 23.545], [10.072, 4.545, 23.174], [4.824, 1.961, 22.072], [4.824, 5.841, 23.541], [9.829, 5.436, 19.508], [8.416, 1.425, 19.966], [1.161, 8.271, 18.406], [8.244, 8.24, 17.906], [6.57, 9.794, 23.171], [6.575, 4.548, 23.172], [0.305, 4.38, 16.955], [6.646, 0.965, 19.121], [6.57, 8.321, 21.779], [1.112, 4.419, 19.45], [1.321, 1.959, 22.073], [10.206, 6.864, 17.96], [1.321, 8.65, 23.594], [8.32, 0.592, 23.548], [1.589, 7.107, 13.556], [10.268, 0.589, 19.55], [10.07, 9.795, 23.172], [3.073, 3.071, 21.787], [10.072, 3.071, 21.786], [8.319, 8.651, 23.591], [4.825, 3.401, 23.598], [1.759, 9.171, 16.714], [4.031, 9.33, 18.85], [4.78, 6.482, 19.727], [8.714, 4.804, 15.193], [4.818, 0.592, 23.544], [10.072, 8.321, 21.782], [3.072, 8.322, 21.782], [10.26, 1.786, 17.846], [8.321, 7.209, 22.067], [2.815, 5.646, 19.564], [1.452, 9.77, 19.709], [4.821, 7.21, 22.067], [3.073, 4.545, 23.174], [1.232, 6.936, 20.028], [1.323, 5.84, 23.542], [7.738, 1.87, 17.484], [6.794, 5.564, 19.408], [8.274, 4.393, 20.068], [2.76, 6.973, 18.05], [4.663, 7.734, 17.864], [5.721, 3.577, 15.63], [8.323, 3.402, 23.598], [9.833, 9.44, 18.468], [10.069, 5.792, 21.586], [2.326, 1.106, 17.577], [8.322, 1.958, 22.074], [4.821, 1.556, 19.921], [1.321, 3.399, 23.601], [3.064, 0.543, 21.587], [6.548, 7.039, 17.943], [3.072, 5.794, 21.587], [10.068, 0.543, 21.588], [3.135, 0.47, 19.465], [4.822, 8.649, 23.595], [6.569, 0.543, 21.587], [7.549, 3.663, 16.512], [6.992, 9.641, 18.661], [1.319, 0.591, 23.546], [6.574, 5.793, 21.584], [6.575, 3.072, 21.784], [3.07, 9.796, 23.172], [4.456, 4.173, 16.812], [6.011, 4.112, 18.067], [9.227, 1.057, 16.369], [6.03, 0.684, 14.662], [8.64, 2.23, 15.209], [2.918, 3.415, 16.234], [8.446, 5.092, 17.703], [5.19, 8.878, 16.22], [8.689, 7.345, 16.105], [5.225, 1.04, 17.318], [9.786, 5.879, 16.164], [3.175, 0.386, 15.24], [0.797, 6.461, 15.38], [8.41, 10.011, 16.308], [0.467, 0.702, 15.656], [4.934, 0.115, 15.819]]}, "structure_after_r2SCAN": {"cell_angstrom": [10.5, 10.5, 29.0], "elements": "O O O O O O O O O O Si O O Si O Si O Si Si Si O O Si O Si Si O O O O O O O O O Si Si Si Si O O O O Si Si Si Si O O O O O O Si O Si Si Si O Si Si O O O Si O O O O O O O Hf O O Hf O O O Hf Hf O Hf O Hf Hf Hf Hf O Hf O O Hf O O O Hf Hf Hf O O O O O O O O O O O O Hf Hf O Hf Hf O O O Hf O O Hf O O O O O Hf O O O O O O Hf O O Hf O O O O Hf W O W O O O O O O O W O O O O W", "tags": "0000001010011001100101110011100000010111111100110101001010111010101111111112112222111122112121221122222111122212112212111111212121221221221122221111111111111111", "positions_angstrom": [[5.554, 1.892, 6.375], [6.562, 4.452, 5.867], [10.26, 9.547, 7.812], [0.335, 1.472, 8.931], [4.855, 10.169, 7.739], [3.696, 0.195, 5.399], [9.604, 4.617, 11.752], [0.95, 10.071, 5.485], [1.445, 8.875, 12.693], [6.982, 8.707, 7.84], [5.445, 3.518, 6.669], [3.631, 7.617, 13.912], [4.638, 0.959, 11.622], [2.313, 3.588, 6.303], [0.058, 5.784, 8.078], [3.65, 6.973, 9.776], [2.314, 5.562, 12.382], [0.138, 5.9, 6.463], [1.889, 1.726, 8.535], [4.572, 7.753, 12.632], [4.656, 7.613, 8.644], [2.126, 7.043, 9.201], [2.501, 0.23, 16.224], [7.974, 3.743, 9.792], [2.177, 0.62, 5.859], [10.296, 10.442, 9.141], [7.09, 4.293, 12.202], [1.977, 0.848, 12.046], [8.777, 2.177, 11.72], [8.821, 9.131, 5.782], [3.919, 3.954, 6.211], [5.776, 3.847, 8.259], [0.394, 7.495, 6.114], [2.238, 0.575, 7.467], [6.264, 9.827, 5.599], [5.716, 10.242, 11.55], [7.304, 8.705, 6.227], [3.189, 1.618, 11.29], [0.845, 6.056, 9.458], [10.27, 6.692, 13.234], [8.862, 0.138, 9.886], [6.352, 5.751, 10.176], [3.781, 7.796, 11.188], [2.684, 4.653, 11.102], [7.601, 5.665, 6.309], [6.919, 4.729, 9.063], [8.681, 0.597, 11.442], [5.354, 9.17, 12.714], [7.612, 5.646, 7.931], [3.832, 5.403, 10.206], [9.173, 5.46, 5.862], [9.912, 10.483, 12.308], [2.057, 3.175, 7.85], [10.387, 9.056, 6.27], [0.82, 9.773, 10.228], [5.102, 0.3, 6.255], [6.732, 5.827, 11.75], [5.566, 8.991, 8.605], [1.385, 4.654, 10.111], [0.933, 10.101, 11.824], [8.368, 3.662, 11.373], [7.103, 7.134, 5.772], [5.573, 6.474, 12.631], [1.957, 2.213, 5.436], [9.593, 6.243, 11.866], [1.336, 4.87, 5.953], [5.764, 9.534, 10.103], [8.052, 6.754, 11.86], [3.163, 3.203, 11.639], [10.366, 6.781, 10.535], [2.951, 1.526, 9.707], [7.207, 0.199, 11.914], [2.044, 3.153, 17.869], [1.998, 1.807, 19.859], [8.919, 7.006, 19.793], [1.911, 7.162, 22.042], [5.014, 5.895, 16.476], [3.998, 3.984, 18.497], [8.911, 5.797, 23.518], [10.661, 4.497, 23.147], [5.414, 1.913, 22.045], [5.414, 5.794, 23.514], [10.406, 5.398, 19.438], [9.005, 1.402, 19.944], [1.721, 8.259, 18.369], [8.803, 8.242, 17.917], [7.159, 9.746, 23.144], [7.164, 4.501, 23.145], [0.745, 4.412, 17.055], [7.242, 0.993, 19.067], [7.16, 8.274, 21.752], [1.705, 4.4, 19.463], [1.91, 1.912, 22.046], [10.732, 6.876, 17.927], [1.91, 8.602, 23.567], [8.909, 0.544, 23.521], [1.737, 7.09, 13.437], [10.85, 0.565, 19.53], [10.659, 9.748, 23.145], [3.662, 3.023, 21.76], [10.661, 3.024, 21.759], [8.908, 8.603, 23.564], [5.415, 3.354, 23.571], [2.328, 9.222, 16.718], [4.625, 9.332, 18.802], [5.348, 6.458, 19.715], [9.204, 4.802, 15.179], [5.408, 0.544, 23.517], [10.661, 8.273, 21.755], [3.661, 8.275, 21.755], [10.844, 1.755, 17.822], [8.911, 7.162, 22.04], [3.398, 5.641, 19.536], [2.055, 9.759, 19.661], [5.41, 7.162, 22.04], [3.662, 4.497, 23.147], [1.81, 6.924, 19.995], [1.912, 5.793, 23.515], [8.338, 1.902, 17.452], [7.368, 5.541, 19.36], [8.858, 4.359, 20.019], [3.327, 6.965, 18.019], [5.22, 7.732, 17.805], [6.223, 3.519, 15.604], [8.912, 3.354, 23.571], [10.398, 9.394, 18.525], [10.658, 5.745, 21.559], [2.921, 1.148, 17.544], [8.911, 1.911, 22.046], [5.413, 1.543, 19.897], [1.91, 3.351, 23.574], [3.654, 0.496, 21.56], [7.101, 7.074, 17.967], [3.661, 5.746, 21.56], [10.657, 0.495, 21.561], [3.724, 0.465, 19.415], [5.411, 8.602, 23.568], [7.158, 0.496, 21.56], [8.059, 3.659, 16.472], [7.59, 9.679, 18.623], [1.908, 0.543, 23.519], [7.163, 5.746, 21.557], [7.164, 3.024, 21.757], [3.66, 9.749, 23.145], [4.976, 4.182, 16.765], [6.529, 4.102, 18.028], [9.845, 1.103, 16.298], [6.684, 0.636, 14.638], [9.205, 2.268, 15.157], [3.388, 3.514, 16.206], [8.897, 5.12, 17.678], [5.768, 8.857, 16.173], [9.18, 7.375, 16.094], [5.818, 1.006, 17.275], [10.254, 5.905, 16.137], [3.776, 0.413, 15.206], [1.269, 6.466, 15.384], [9.057, 10.048, 16.295], [1.088, 0.77, 15.6], [5.538, 0.098, 15.758]]}, "run_times": ["melt and quench of 2 cells with the learned potential PET-MAD, 64 runs (160 atoms): 2,167 to 4,503 s each on 4 vCPUs (AMD EPYC, Intel Xeon).", "r²SCAN relaxation, 128 runs (160 atoms): 120 to 863 s each on 16 vCPUs (AMD EPYC, Intel Xeon).", "HSE06 single point, 4 runs (160 atoms): 440 to 1,287 s each on 16 vCPUs (AMD EPYC, Intel Xeon)."]}